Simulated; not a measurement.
{"formula": "CeO2", "space_group": "Fm-3m", "property": "thermal expansion", "method": {"name": "the quasi-harmonic approximation to first order (Grüneisen's relation), by finite displacements in r²SCAN", "program": "The DFT code for the forces and stresses, with our own scripts for the phonons and their sums", "known_error": "In our test of r²SCAN on 31 insulators without moments, mostly simple and all bonded in three dimensions, the mean coefficient near 300 K was typically 9% from the measured one, and nine in ten were within 20%."}, "notes": ["The phonons are frozen waves at 5 special wavevectors, in supercells of up to 12 atoms, with the crystal pulled and pushed by up to 0.8%.", "The modes and the stiffness are kept as at 0 K, so above 300 K a real crystal's coefficient usually rises further than these do.", "The full quasi-harmonic approximation, which lets the crystal soften as it swells, tends to overshoot in insulators. Here it takes each frequency as a straight line in the strain, which raised its value by 1 to 8% in our test on seven cubic crystals.", "In our test, a finer set of wavevectors typically moved the Grüneisen parameter of a group of modes by under 0.1, but by up to 0.4, and its mean frequency by up to 6%.", "Left out are defects, melting and other changes of phase, and any anharmonicity beyond the modes' shift with strain.", "A mean coefficient is over the directions, and at one temperature unless a range is named. The bulk moduli are Reuss's bound. Those at 0 and 300 K are the static lattice's at those temperatures' volumes, so they have only the softening that comes from swelling. The modes are grouped by frequency, and their Grüneisen parameters are weighted by heat capacity. Those, the thermal pressures and any compliances are at the volume of 0 K with zero-point motion, and the mean coefficient is the thermal pressure over three times the modulus there.", "The remaining notes are on the crystal's structure and ground state.", "The gap in r²SCAN is typically 20 to 30% too narrow, by our tests."], "values": {"mean_linear_expansion_at_300_K_1e-6_per_K": 10.7, "mean_linear_expansion_by_temperature_1e-6_per_K": {"100 K": 5.3, "200 K": 9.2, "300 K": 10.7, "400 K": 11.3, "500 K": 11.6, "700 K": 11.9, "1000 K": 12.1, "1300 K": 12.2}, "mean_linear_expansion_from_300_to_1000_K_1e-6_per_K": 11.8, "fully_quasi_harmonic_expansion_at_300_K_1e-6_per_K": 11.4, "mean_gruneisen_parameter_at_300_K": 2.34, "mean_frequency_by_third_of_the_modes_cm-1": {"lowest": 142, "middle": 276, "highest": 463}, "gruneisen_parameter_by_third_of_the_modes": {"lowest": 2.7, "middle": 2.7, "highest": 1.4}, "part_of_mean_expansion_by_third_of_the_modes_1e-6_per_K": {"lowest": 4.7, "middle": 4.2, "highest": 1.7}, "thermal_pressure_at_300_K_MPa_per_K": 6.0, "zero_point_swelling_percent_of_volume": 0.68, "volume_at_300_K_Å3_per_atom": 13.57, "density_at_300_K_g_per_cm3": 7.02, "static_bulk_modulus_GPa": 192, "bulk_modulus_at_0_K_GPa": 187, "bulk_modulus_at_300_K_GPa": 183, "heat_capacity_at_constant_pressure_at_300_K_J_per_K_mol_atoms": 21.2, "specific_heat_at_300_K_J_per_g_K": 0.37}, "measured": ["The measured bulk modulus is 202 GPa, by x-ray diffraction under pressure, on a powder (Paulin et al., Nanomaterials, 2020).", "The measured heat capacity is 20.53 J/(K·mol of atoms), at 298 K (quoted by the CRC Handbook of Chemistry and Physics, 2000).", "Measured: bulk modulus 230 GPa (cerianite, powder, isothermal, K' assumed 4, diamond anvil cell XRD).", "Measured: bulk modulus 220 GPa (fluorite).", "Measured: bulk modulus 202 GPa (cubic fluorite, high-pressure powder XRD).", "Measured: density 7.3 g/cm³ (cubic).", "Measured: density 7.22 g/cm³.", "Measured: density 7132 kg/m³ (296 K).", "Measured: heat capacity 61.63 J/(mol K).", "Measured: heat capacity 15.1 cal/(mol K) (single crystal, 273 to 373 K, constant value given for the temperature range).", "Measured: heat capacity 61.5 J/(mol K) (298 K).", "Measured: linear thermal expansion coefficient 12 10⁻⁶/K (rounded value, listed for 800 °C under reducing conditions).", "Measured: linear thermal expansion coefficient 13 10⁻⁶/K (approximate value).", "Measured: linear thermal expansion coefficient 13 10⁻⁶/K (293 to 1500 K).", "Measured: volume 13.19 Å³/atom (295 K, diffraction).", "Measured: volume 13.18 Å³/atom (298 K, diffraction).", "Measured: volume 13.20 Å³/atom (diffraction)."], "structure": {"cell": {"a": 5.438}, "sites": [["Ce", "4a", 0, 0, 0], ["O", "8c", 0.25, 0.25, 0.25]], "relaxed_in": "r²SCAN", "starting_structure": "a measured one from the Crystallography Open Database"}, "ground_state": {"method": "r²SCAN", "program": "dft", "energy_above_hull_meV_per_atom": 0, "magnetic_order": "none"}, "notes_on_the_results": {"notes": ["The wavevectors were chosen by the learned potential PET-OMat, which gives 12.1 × 10⁻⁶/K for the mean coefficient, on a structure that the potential relaxed and DFT didn't. In our tests such a set typically missed a denser one's mean coefficient by 1%, and one time in ten by 4%.", "No mode at these wavevectors has a negative Grüneisen parameter.", "In DFT the crystal passes our test of stability at the wavevectors that give these numbers, near the volume that zero-point motion gives it. It is stable throughout the zone in the learned potential PET-OMat, on a structure that the potential relaxed and DFT didn't.", "A separate calculation of its harmonic spectrum, by frozen waves, found no imaginary mode at its own wavevectors."]}, "run_times": {"this_property": ["The learned potential PET-OMat, relaxation, and quasi-harmonic phonons in supercells (3-atom unit cell): 28 s on 4 vCPUs (AMD EPYC).", "r²SCAN single point, 22 runs: from 2 s (3 atoms, 8×8×8 k-mesh) to 2.0 min (12 atoms, 128 k-points) on 4 vCPUs (Intel Xeon), summing to 20 min.", "r²SCAN single point, 2 runs (12 atoms, 160 k-points): 23 to 88 s each on 16 vCPUs (Intel Xeon).", "Together these used 1.9 vCPU-hours."]}}